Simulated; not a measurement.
{"formula": "SrZnO2", "space_group": "Pnma", "property": "point defect", "of": {"defect": "F on O's site", "site": ["O", "4c", 0.2619, 0.25, 0.4585]}, "method": {"name": "HSE06 supercell at one k-point, with the atoms relaxed from where r²SCAN left them after a search in PBEsol, and corrected for its size, with r²SCAN's changes of energy in a larger supercell of 192 atoms", "program": "VASP 6.6.1, with our DFT code for the band gap and the permittivities, and pydefect 0.10.1 for the correction", "known_error": "Twenty donors' levels were 0.13 eV from measured ones on average, but the eight deeper than 0.1 eV were 0.3 off and the worst 1.2; those tests had no larger supercell and no relaxation in the hybrid."}, "notes": ["Only the nearest neighbours are listed, so longer bonds may be left out. An element's sites are numbered in the order in which the structure lists them.", "The remaining notes are on the crystal's structure and ground state.", "The gap in r²SCAN is typically 20 to 30% too narrow, by our tests."], "caution": "Some of these results are doubtful; see the notes after them.", "structure": {"cell": {"a": 5.818, "b": 3.337, "c": 11.331}, "sites": [["Sr", "4c", 0.1924, 0.25, 0.131], ["Zn", "4c", 0.2934, 0.25, 0.8688], ["O", "4c", 0.0489, 0.25, 0.7418], ["O", "4c", 0.2619, 0.25, 0.4585]], "relaxed_in": "r²SCAN", "starting_structure": "a measured one from the Crystallography Open Database"}, "values": {"host_band_gap_eV": 3.85, "stable_charges": [1, -1], "further_charges_may_be_stable": true, "transition_levels": [{"charges": "+1/-1", "above_valence_band_eV": 3.77, "below_conduction_band_eV": 0.08}]}, "ground_state": {"method": "r²SCAN", "program": "our DFT code", "energy_above_hull_meV_per_atom": 0, "magnetic_order": "none"}, "notes_on_the_results": {"notes": ["Charges from +1 to −1 were calculated, in a supercell of 96 atoms whose images lie 11.6 Å apart. There, at one mean-value k-point, away from Γ, VASP relaxed 25 defect structures with PBEsol, and then, with r²SCAN, the best at each charge that the defect held. A relaxation stops, often at its first step in the second functional, once it is predicted to gain under 4 meV more in the first or 8 meV in the second, and that gain is counted. One that runs out of steps may have up to 50 meV left. The size correction (after Kumagai and Oba) uses a static permittivity of 12.0 to 15.2 by axis. Each of two sites of O had its own search through the charges. The numbers here are for the site O2, on which the defect costs least in r²SCAN, to within 0.05 eV, at a charge of −1.", "VASP then relaxed the perfect cell and four of the defect's structures in HSE06, on the same lattice. The perfect cell's atoms moved by up to 0.02 Å, which gained 0.03 eV, and the defect's structures were given the same moves beforehand. The valence-band top is the perfect cell's highest level, moved by r²SCAN's step from its k-point to the true top, and the gap of 3.8 eV is HSE06's by our DFT code.", "With r²SCAN, VASP also relaxed the states that are stable or nearly so in a larger supercell, of 192 atoms whose images lie 15.1 Å apart, and corrected them likewise. That changed their energies by 0.00 eV at +1, −0.01 eV at 0 and −0.03 eV at −1. HSE06 wasn't run in that cell, and its energies at those charges are given the same changes.", "As the Fermi level rises through the gap, the defect's charge goes from +1 to −1. (+1/−1) lies 3.77 eV above the valence-band top and 0.08 eV below the conduction-band bottom. It takes more than one electron at once, but there the charge 0 lies 0.05 eV higher by a hydrogen-like estimate, so near that a negative U isn't shown.", "Counting from the valence-band top, the study from r²SCAN's energies, in the same gap, has (+1/0) at 3.64 eV; (0/−1) at 3.74 eV. That study's energy at a charge of 0 isn't plain r²SCAN's, whose self-interaction tends to spread a carrier. The trapped electron's energy is taken from its orbital, as calculated in the same structure without that carrier. Not all of that study's levels are settled.", "At a charge of +1, it has 2 Zn at 2.25 Å and 3 Sr at 2.64 to 2.75 Å, where O had 2 Zn at 1.98 Å and 3 Sr at 2.58 to 2.68 Å. At a charge of −1, it has 3 Sr at 2.33 to 2.36 Å, 3 Zn at 2.35 to 2.69 Å and 3 O at 2.67 to 2.82 Å, where O had 2 Zn at 1.98 Å and 3 Sr at 2.58 to 2.68 Å, and lies 1.3 Å off the site.", "The defect's own relaxation in HSE06 gained 0.00 eV at +1, 0.01 eV at 0 and 0.02 eV at −1.", "The levels on the other site are only for information, and are from r²SCAN's energies in the first supercell, counted from HSE06's valence-band top. On O1 it costs 0.15 eV less in mid-gap, and has (+1/0) shallow, about 0.027 eV from the conduction-band bottom by a hydrogen-like model.", "A charge of 0 came out stable in r²SCAN, and here its energy is only an estimate, so the level that skips it may be false.", "The level (+1/−1) lies so near the conduction-band bottom that the charge −1 may not be stable. HSE06 often makes so wide a gap too narrow, by a few tenths of an eV or, in the widest, by over 2 eV, so levels may lie further from one edge or both than is given, and one just inside the true gap may be missed.", "The remaining notes are on the crystal's structure and ground state.", "Learned potentials relaxed some other structures of this formula and put them higher, and DFT didn't calculate them, so one may still be lower."]}, "run_times": {"this_property": ["Our DFT code, r²SCAN single point (16 atoms, 40 k-points): 11 s on 4 vCPUs (Intel Xeon 6975P-C).", "Our DFT code, HSE06 single point with band energies (16 atoms, 40 k-points, bands at 3 k-points): 47 s on 16 vCPUs (AMD EPYC 9R45).", "Our DFT code, r²SCAN single point with band energies (16 atoms, 135 k-points, bands at 4 k-points): 17 s on 4 vCPUs (Intel Xeon 6975P-C).", "Our DFT code, r²SCAN DFPT Γ-point phonons, permittivity and Born charges with their ground state (16 atoms, 64 k-points, further k-points of its own for the field's response): 5 s on one H100 GPU.", "pydefect, finite-size charge corrections, 39 runs: 2 to 5 s each on 4 vCPUs, summing to 92 s.", "Its runs, timed or not, include those on the perfect crystal, and the semilocal search for the defect's structures."]}}